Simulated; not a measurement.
{"formula": "Au2ZnGa", "space_group": "C2/c", "property": "Mössbauer parameters", "of": {"nucleus": "197Au"}, "method": {"name": "r²SCAN", "program": "dft", "known_error": "Those of linear gold(I) were 11 to 38% too small, and those of square-planar gold(III) up to 1.9 mm/s off, most of all where the measured one is near zero."}, "notes": ["Spin–orbit coupling is left out, which can move the gradients at and beside Au. In our tests it moved some heavy elements' by next to nothing, and Bi's in Bi₂Se₃ by over half.", "The line was fitted to shifts from −1.47 to +2.45 mm/s, so one outside that range may be further off."], "structure": {"cell": {"a": 7.241, "b": 7.392, "c": 6.443, "beta": 125.19}, "sites": [["Au", "8f", 0.2073, 0.1601, 0.2665], ["Zn", "4e", 0, 0.4698, 0.25], ["Ga", "4e", 0, 0.854, 0.25]], "relaxed_in": "r²SCAN", "starting_structure": "a calculated one from the Alexandria database"}, "values": {"sites": {"Au": {"isomer_shift_mm_per_s": null, "quadrupole_splitting_mm_per_s": -1.77, "Vzz_1e21_V_per_m2": -16.4, "asymmetry": 0.3, "Vzz_axis": "towards a neighbouring Au"}}}, "ground_state": {"method": "r²SCAN", "program": "dft", "energy_above_hull_meV_per_atom": 73, "magnetic_order": "none"}, "notes_on_the_results": {"notes": ["The parameters are for atoms at rest. Velocities are for the γ ray of 77.3 keV. The splitting has the sign of eQVzz, for the ground level's tabulated quadrupole moment Q of +547 mb (Stone, IAEA, INDC(NDS)-0833, 2021).", "At Au the isomer shift comes out as +4.20 mm/s.", "By Löwdin's projections in the DFT code, Au's d orbitals hold 9.69 electrons, and dxy + dx²−y² − (dxz + dyz)/2 − dz² is +0.02, with z along the axis of Vzz. These counts move charge from anions to cations, so they compare only between sites with like neighbours, and to about 0.03 electron. A positive imbalance makes Vzz more positive, but uneven p orbitals, which aren't counted, often outweigh it.", "The isomer shift is against a source in Pt, from the density at the nucleus by a straight line that is fitted to the measured shifts of 12 sites. It misses those by nearly a fifth of their range, so the shift isn't given as a value."]}, "run_times": {"this_property": ["r²SCAN single point with electric field gradients (8 atoms, 3,328 k-points): 2.8 min on 16 vCPUs (Intel Xeon).", "r²SCAN single point with electric field gradients on a coarser k-mesh as a check (8 atoms, 1,440 k-points): 46 s on 4 vCPUs (Intel Xeon).", "r²SCAN single point (8 atoms, 720 k-points): 29 s on 16 vCPUs (Intel Xeon).", "Together these used 55 vCPU-minutes."]}}